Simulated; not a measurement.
{"material": "amorphous SiO₂/largely crystalline HfO₂ with an oxide layer of 75% La and 25% Nb", "family": "dipole layers between amorphous silica and largely crystalline hafnia", "design": {"dopant": "Nb", "codopant": "La", "share": 75}, "added_cations_1e14_per_cm2": {"La": 5.44, "Nb": 1.81}, "method": "Learned potentials made this structure. NEP89 quenched the two films, and PET-MAD relaxed them, and then, with every mass set to 25 u, melted the middle of the stack at 5000 K, held it at 3200 K for 4.5 ps, cooled it to 1400 K in 9 ps and then to 100 K, and relaxed it. r²SCAN at 500 eV (PAW, Γ point, dipole correction) then relaxed it for up to 12 steps, towards 0.12 eV/Å. Atoms tagged 0 stayed where the potentials put them, and those tagged 2 moved as one body. The undoped stacks' and crystalline oxides' values were calculated beforehand in the DFT code, with the same PAW files. A threshold shift is the vacuum step of a blank, which is the same stack with a layer of HfO₂, less this stack's.", "check_against_measurements": "This method missed its check: for six elements, differences between mean shifts were 0.32 V off, where 0.25 was allowed and predicting no change gives 0.44. That supports a large change's direction, and not its size. The other quantities are unchecked. No measured shift was compared for Nb.", "limits": "There is no silicon channel, gate metal or fixed charge, and the layer was put at the interface by hand. The potentials have no explicit long-range electrostatics. PET-MAD's energies favour large dipoles more than r²SCAN's do, so it probably exaggerates differences between layers. The slab's free faces can set its gap. The melt's height is fixed by an assumed volume for each oxide, which the added thickness mostly repeats.", "note": "This is one small glass. Its step scatters from glass to glass by 0.6 to 1.2 V, depending on the layer, so only the mean of many is a prediction. A state's shares are as the DFT code divides it among the atoms, and another division would give other shares.", "zero_of_the_shifts": "The blank only adds HfO₂ to HfO₂, which should shift nothing, yet its vacuum step lies 0.26 ± 0.05 V from that of the stack with no layer, for an unknown cause. So the zero of these shifts is unsure by about that much, and those from the blank were mostly more negative than the measured ones.", "threshold_shift_of_all_cells_V": {"mean": -0.548, "standard_error": 0.065, "cells": 128, "mean_from_the_stack_with_no_layer": -0.283}, "r2SCAN": {"vacuum_step_hafnia_less_silica_eV": -1.642, "slab_gap_eV": 3.436, "highest_filled_state_shares": {"O": 0.95, "Si": 0.03, "Hf": 0.0, "La": 0.02, "Nb": 0.0}, "lowest_empty_state_shares": {"O": 0.31, "Si": 0.0, "Hf": 0.08, "La": 0.01, "Nb": 0.59}, "threshold_shift_V": 0.908, "largest_force_left_eV_per_angstrom": 0.083, "dopants": {"La": {"effective_coordination_number": 5.38, "oxygen_bond_angstrom": 2.428, "share_of_its_oxygens_on_Si": 0.31, "share_of_its_oxygens_on_Hf": 0.79}, "Nb": {"effective_coordination_number": 4.81, "oxygen_bond_angstrom": 1.938, "share_of_its_oxygens_on_Si": 0.0, "share_of_its_oxygens_on_Hf": 0.8}}, "Si_O_Si_bridges": 43, "oxygens_on_one_Si": 10, "O_O_bonds": 0}, "structure_from_the_learned_potentials": {"cell_angstrom": [10.5, 10.5, 30.0], "elements": "O O Si O O O O O O O Si O O O Si Si O O Si Si O O Si Si O O Si O Si Si O Si Si Si Si Si O Si Si O Si O Si O O O O O Si O O O O O O Si O O O O O O O Si O O Si O O O O O O Hf Hf Hf O O O Hf O O O O O Hf O O O Hf Hf Hf O O O Hf O O O O O Hf O O O O O O O Hf O O O O Hf O Hf O O Hf Hf O O O Hf O O O O O Hf O Hf Hf Hf Hf O Hf O O O Hf O Hf O O La O O O O La O O O O Nb La La La Nb O La O O O", "tags": "1010001011010010111101101000001110001111111110101111000010000010000101112211222121112211111212222121121221212212111112122111222222211112111222211111111111111111111111", "positions_angstrom": [[8.372, 8.672, 10.155], [10.096, 2.97, 6.212], [1.146, 9.624, 11.338], [10.276, 7.886, 8.336], [8.275, 9.634, 7.692], [0.673, 5.413, 7.454], [8.377, 4.858, 10.571], [6.567, 9.819, 5.547], [1.193, 6.318, 9.861], [0.914, 0.55, 12.135], [7.968, 6.648, 6.561], [6.119, 7.519, 14.287], [10.433, 0.871, 7.757], [6.603, 4.826, 8.554], [6.229, 8.726, 13.175], [10.237, 1.318, 6.202], [3.938, 6.657, 15.662], [9.498, 1.71, 13.567], [5.788, 4.138, 12.837], [2.259, 5.477, 10.724], [8.426, 7.992, 5.706], [3.424, 1.879, 11.278], [5.262, 6.251, 14.86], [3.906, 7.888, 8.111], [3.389, 6.528, 11.237], [9.047, 0.356, 5.578], [1.273, 0.52, 8.588], [5.052, 3.951, 6.732], [8.095, 9.594, 6.08], [8.754, 8.41, 8.644], [3.275, 8.917, 19.476], [3.819, 8.079, 11.151], [3.144, 2.589, 9.884], [2.573, 0.771, 6.048], [4.541, 2.48, 7.183], [5.128, 10.182, 6.213], [10.4, 8.687, 11.818], [9.945, 1.329, 12.088], [8.834, 9.132, 11.606], [7.796, 8.526, 12.673], [6.883, 4.297, 10.06], [2.605, 9.052, 11.758], [1.248, 4.554, 13.432], [2.886, 4.21, 9.968], [9.984, 2.562, 11.044], [2.347, 10.496, 7.484], [4.918, 5.287, 13.601], [4.578, 6.407, 7.963], [9.007, 3.407, 10.076], [7.491, 2.749, 9.961], [5.143, 8.361, 12.01], [5.21, 2.669, 13.224], [7.896, 7.128, 8.13], [5.435, 1.147, 6.894], [3.135, 2.264, 6.387], [9.962, 4.317, 7.175], [5.768, 4.465, 11.22], [4.354, 2.448, 8.789], [2.32, 7.533, 7.873], [6.473, 6.124, 6.204], [8.878, 5.3, 6.451], [1.109, 0.936, 5.367], [4.078, 8.484, 9.611], [0.96, 6.769, 8.348], [9.624, 3.639, 8.622], [4.681, 8.892, 7.098], [5.628, 5.337, 7.355], [1.81, 1.9, 9.226], [3.78, 10.468, 5.289], [8.823, 0.254, 11.609], [10.196, 4.381, 13.891], [1.035, 9.922, 9.756], [5.698, 5.673, 22.701], [6.953, 2.171, 24.282], [0.13, 2.578, 15.097], [4.777, 1.186, 17.244], [8.421, 5.675, 22.887], [5.699, 2.172, 22.7], [5.661, 0.422, 24.657], [2.303, 5.261, 16.334], [5.659, 7.428, 24.656], [1.888, 3.401, 20.165], [1.739, 3.016, 13.664], [1.278, 9.235, 16.972], [0.406, 3.924, 24.649], [9.537, 7.424, 23.175], [1.823, 0.707, 20.663], [5.131, 2.456, 18.946], [7.023, 0.538, 16.677], [3.446, 2.034, 20.136], [8.573, 1.835, 17.626], [6.955, 9.17, 24.282], [9.594, 0.489, 21.112], [3.173, 2.174, 22.896], [5.701, 9.169, 22.699], [9.536, 3.924, 23.174], [0.407, 0.423, 24.649], [0.33, 9.121, 19.42], [8.423, 9.173, 22.888], [4.352, 3.719, 21.078], [0.842, 3.95, 16.414], [4.285, 7.426, 23.187], [8.846, 8.682, 17.973], [8.102, 7.422, 24.705], [2.848, 3.924, 24.709], [7.521, 3.405, 18.318], [5.66, 3.926, 24.657], [9.892, 0.969, 16.312], [8.1, 3.924, 24.701], [1.698, 9.172, 24.282], [8.62, 3.09, 15.839], [0.406, 7.424, 24.649], [1.759, 1.385, 15.554], [9.671, 3.945, 20.967], [1.774, 9.078, 20.722], [6.142, 8.118, 16.938], [0.339, 2.173, 20.556], [0.449, 5.668, 22.693], [10.104, 6.232, 18.645], [1.699, 5.671, 24.281], [6.954, 5.674, 24.282], [9.363, 7.466, 21.061], [8.054, 0.436, 19.018], [5.294, 10.078, 18.481], [9.536, 0.424, 23.176], [3.171, 9.176, 22.896], [2.847, 0.424, 24.711], [3.171, 5.675, 22.895], [0.446, 2.172, 22.694], [8.102, 0.422, 24.704], [4.287, 0.424, 23.188], [10.41, 1.822, 18.621], [5.732, 4.22, 17.498], [8.936, 9.386, 20.11], [5.133, 9.174, 20.452], [4.287, 3.926, 23.185], [1.333, 4.974, 11.913], [1.186, 0.688, 17.265], [5.78, 5.207, 19.269], [0.448, 9.169, 22.694], [8.419, 2.173, 22.888], [1.7, 2.173, 24.281], [2.845, 7.424, 24.71], [10.436, 5.897, 20.548], [1.615, 6.971, 20.643], [1.889, 6.789, 17.518], [3.681, 8.529, 17.018], [9.95, 7.113, 15.946], [4.455, 0.462, 21.078], [6.24, 5.45, 15.933], [5.485, 2.673, 16.151], [3.555, 5.614, 19.949], [6.985, 8.716, 19.795], [4.033, 10.468, 15.9], [3.731, 4.577, 17.569], [2.0, 5.579, 14.391], [0.081, 7.702, 17.497], [6.68, 3.55, 20.545], [3.339, 1.282, 13.429], [7.108, 1.737, 14.354], [7.044, 9.405, 17.769], [7.281, 4.105, 13.466], [8.536, 5.327, 15.058], [2.931, 1.327, 18.21], [4.46, 7.442, 21.125], [5.997, 10.227, 13.661]]}, "structure_after_r2SCAN": {"cell_angstrom": [10.5, 10.5, 30.0], "elements": "O O Si O O O O O O O Si O O O Si Si O O Si Si O O Si Si O O Si O Si Si O Si Si Si Si Si O Si Si O Si O Si O O O O O Si O O O O O O Si O O O O O O O Si O O Si O O O O O O Hf Hf Hf O O O Hf O O O O O Hf O O O Hf Hf Hf O O O Hf O O O O O Hf O O O O O O O Hf O O O O Hf O Hf O O Hf Hf O O O Hf O O O O O Hf O Hf Hf Hf Hf O Hf O O O Hf O Hf O O La O O O O La O O O O Nb La La La Nb O La O O O", "tags": "1010001011010010111101101000001110001111111110101111000010000010000101112211222121112211111212222121121221212212111112122111222222211112111222211111111111111111111111", "positions_angstrom": [[8.393, 8.723, 10.152], [10.096, 2.97, 6.212], [1.146, 9.672, 11.354], [10.276, 7.886, 8.336], [8.275, 9.634, 7.692], [0.673, 5.413, 7.454], [8.4, 4.923, 10.543], [6.567, 9.819, 5.547], [1.207, 6.307, 9.856], [0.936, 0.605, 12.15], [7.968, 6.648, 6.561], [6.168, 7.703, 14.352], [10.433, 0.871, 7.757], [6.603, 4.826, 8.554], [6.231, 8.863, 13.186], [10.237, 1.318, 6.202], [4.024, 6.836, 15.74], [9.557, 1.808, 13.618], [5.832, 4.266, 12.89], [2.29, 5.509, 10.737], [8.426, 7.992, 5.706], [3.476, 1.868, 11.277], [5.34, 6.422, 14.928], [3.906, 7.888, 8.111], [3.436, 6.564, 11.209], [9.047, 0.356, 5.578], [1.273, 0.52, 8.588], [5.052, 3.951, 6.732], [8.095, 9.594, 6.08], [8.754, 8.41, 8.644], [3.38, 9.114, 19.582], [3.833, 8.126, 11.151], [3.154, 2.585, 9.894], [2.573, 0.771, 6.048], [4.541, 2.48, 7.183], [5.128, 10.182, 6.213], [10.398, 8.74, 11.848], [9.976, 1.407, 12.128], [8.845, 9.21, 11.601], [7.783, 8.639, 12.664], [6.897, 4.351, 10.079], [2.599, 9.074, 11.75], [1.366, 4.655, 13.494], [2.89, 4.202, 10.027], [10.001, 2.646, 11.086], [2.347, 10.496, 7.484], [5.025, 5.46, 13.657], [4.578, 6.407, 7.963], [9.02, 3.454, 10.089], [7.5, 2.801, 10.005], [5.131, 8.442, 12.047], [5.217, 2.821, 13.314], [7.896, 7.128, 8.13], [5.435, 1.147, 6.894], [3.135, 2.264, 6.387], [9.962, 4.317, 7.175], [5.809, 4.555, 11.264], [4.354, 2.448, 8.789], [2.32, 7.533, 7.873], [6.473, 6.124, 6.204], [8.878, 5.3, 6.451], [1.109, 0.936, 5.367], [4.092, 8.512, 9.603], [0.96, 6.769, 8.348], [9.624, 3.639, 8.622], [4.681, 8.892, 7.098], [5.628, 5.337, 7.355], [1.819, 1.894, 9.241], [3.78, 10.468, 5.289], [8.862, 0.333, 11.625], [10.319, 4.526, 13.994], [1.019, 9.936, 9.765], [5.806, 5.898, 22.826], [7.061, 2.396, 24.407], [0.214, 2.706, 15.15], [4.883, 1.379, 17.376], [8.529, 5.9, 23.012], [5.807, 2.396, 22.825], [5.769, 0.647, 24.782], [2.41, 5.407, 16.426], [5.767, 7.652, 24.781], [2.001, 3.614, 20.274], [1.802, 3.098, 13.676], [1.357, 9.421, 17.086], [0.514, 4.148, 24.773], [9.645, 7.648, 23.3], [1.933, 0.931, 20.795], [5.225, 2.687, 19.049], [7.139, 0.724, 16.774], [3.555, 2.256, 20.246], [8.68, 2.042, 17.725], [7.063, 9.394, 24.407], [9.691, 0.714, 21.231], [3.281, 2.399, 23.021], [5.81, 9.393, 22.823], [9.644, 4.148, 23.299], [0.515, 0.647, 24.774], [0.446, 9.343, 19.539], [8.531, 9.397, 23.013], [4.457, 3.944, 21.201], [1.022, 4.022, 16.494], [4.393, 7.651, 23.311], [8.956, 8.857, 18.1], [8.211, 7.646, 24.83], [2.956, 4.148, 24.833], [7.634, 3.614, 18.446], [5.768, 4.15, 24.782], [9.984, 1.159, 16.427], [8.208, 4.148, 24.825], [1.806, 9.397, 24.407], [8.714, 3.272, 15.905], [0.514, 7.648, 24.774], [1.828, 1.474, 15.589], [9.759, 4.156, 21.095], [1.886, 9.298, 20.836], [6.243, 8.312, 17.061], [0.447, 2.387, 20.662], [0.557, 5.892, 22.817], [10.206, 6.434, 18.775], [1.807, 5.896, 24.406], [7.063, 5.898, 24.406], [9.464, 7.678, 21.186], [8.178, 0.631, 19.105], [5.406, 10.28, 18.601], [9.644, 0.649, 23.301], [3.279, 9.4, 23.021], [2.955, 0.648, 24.836], [3.28, 5.9, 23.02], [0.554, 2.396, 22.819], [8.21, 0.646, 24.828], [4.395, 0.649, 23.312], [10.509, 2.03, 18.735], [5.845, 4.416, 17.608], [9.051, 9.602, 20.219], [5.245, 9.395, 20.569], [4.396, 4.15, 23.31], [1.389, 5.101, 11.98], [1.29, 0.884, 17.348], [5.888, 5.453, 19.364], [0.556, 9.393, 22.819], [8.527, 2.397, 23.013], [1.808, 2.397, 24.405], [2.953, 7.648, 24.834], [10.536, 6.12, 20.672], [1.717, 7.186, 20.769], [1.977, 6.95, 17.603], [3.771, 8.716, 17.131], [10.042, 7.246, 16.047], [4.566, 0.682, 21.197], [6.329, 5.626, 15.999], [5.607, 2.859, 16.276], [3.651, 5.831, 20.054], [7.097, 8.941, 19.932], [4.136, 10.662, 16.037], [3.855, 4.791, 17.672], [2.172, 5.634, 14.458], [0.169, 7.876, 17.587], [6.801, 3.838, 20.672], [3.392, 1.349, 13.441], [7.143, 1.877, 14.448], [7.155, 9.599, 17.883], [7.337, 4.198, 13.494], [8.598, 5.486, 15.044], [3.028, 1.537, 18.319], [4.566, 7.667, 21.252], [5.995, 10.37, 13.66]]}, "run_times": ["melt and quench of 2 cells with the learned potential PET-MAD, 64 runs (166 atoms): 2,450 to 6,468 s each on 4 vCPUs (AMD EPYC, Intel Xeon).", "r²SCAN relaxation, 128 runs (166 atoms): 124 to 1,191 s each on 16 vCPUs (AMD EPYC, Intel Xeon).", "HSE06 single point, 4 runs (166 atoms): 526 to 824 s each on 16 vCPUs (AMD EPYC, Intel Xeon)."]}